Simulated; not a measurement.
{"formula": "SrAg2SiS4", "space_group": "I222", "property": "point defect", "of": {"defect": "Al on Si's site"}, "method": {"name": "HSE06 supercell at one k-point, with the atoms held where r²SCAN left them after a search in PBEsol, and corrected for its size", "program": "VASP 6.6.1, with our DFT code for the band gap and the permittivities, and pydefect 0.10.1 for the correction"}, "notes": ["Charges from +1 to −1 were calculated, in a supercell of 48 atoms whose images lie 10.2 Å apart. There, at one mean-value k-point, away from Γ, VASP relaxed eight defect structures with PBEsol, and then, with r²SCAN, the best at each charge that the defect held. A relaxation stops, often at its first step in the second functional, once it is predicted to gain under 4 meV more in the first or 8 meV in the second, and that gain is counted. One that runs out of steps may have up to 50 meV left. The size correction (after Kumagai and Oba) uses a static permittivity of 10.4 to 14.7 by axis.", "Only the nearest neighbours are listed, so longer bonds may be left out.", "A shallow level's depth isn't the hybrid's own, since the model takes its mass and permittivity from the study in r²SCAN.", "The remaining notes are on the crystal's structure and ground state.", "r²SCAN puts Cu's and Ag's filled d levels too high, so such a compound's gap is typically 0.6 to 1.1 eV too narrow, and can close."], "caution": "Some of these results are doubtful; see the notes after them.", "structure": {"cell": {"a": 6.747, "b": 6.841, "c": 7.626}, "sites": [["Ag", "4i", 0, 0, 0.2966], ["Sr", "2b", 0.5, 0, 0], ["Si", "2d", 0, 0.5, 0], ["S", "8k", 0.1827, 0.3164, 0.8422]], "relaxed_in": "r²SCAN", "starting_structure": "a calculated one, made by putting other elements into a structure from the Materials Project or the Crystallography Open Database and relaxing it with the learned potential PET-OMat"}, "values": {"host_band_gap_eV": 1.71, "stable_charges": [0, -1], "transition_levels": [{"charges": "0/-1", "above_valence_band_eV": 0.04, "below_conduction_band_eV": 1.67, "kind": "shallow acceptor"}]}, "ground_state": {"method": "r²SCAN", "program": "our DFT code", "energy_above_hull_meV_per_atom": 0, "magnetic_order": "none"}, "notes_on_the_results": {"notes": ["VASP then ran HSE06 on two of the defect's structures and on the perfect cell, with the atoms held. Those are the states that were stable in r²SCAN or might become so, and the hybrid hasn't tested any other charge. The valence-band top is the perfect cell's highest level, moved by r²SCAN's step from its k-point to the true top, and the gap of 1.7 eV is HSE06's by our DFT code.", "As the Fermi level rises through the gap, the defect's charge goes from 0 to −1. (0/−1) is shallow: no deeper state of its hole was found, and a hydrogen-like model with a calculated band mass of 0.43 free-electron masses binds it by roughly 0.04 eV. No positive state was found to be stable in the gap.", "Counting from the valence-band top, the study from r²SCAN's energies, in the same gap, has (0/−1) shallow, about 0.04 eV from the valence-band top by a hydrogen-like model.", "At a charge of −1, it has 4 S at 2.24 Å, where Si had 4 S at 2.13 Å.", "In HSE06 some of the charge is in a band at a charge of 0, so that state is left out.", "These further numbers aren't settled. A state at a charge of 0 isn't counted, since some of the charge is in a band. If it is counted, then by HSE06's own states, at 0 and −1, (0/−1) lies 0.06 eV inside the valence band. The energy of so spread a hole depends on the cell. At its one k-point, the perfect crystal's highest filled level lies 0.37 eV below the valence-band top, and the hole gains up to 0.12 eV by exchange with itself."], "on_the_method": {"known_error": "Only two deep acceptors' levels were checked, which were 0.06 and 0.13 eV deeper than measured."}}, "run_times": {"this_property": ["Our DFT code, r²SCAN single point (8 atoms, 4×4×4 k-mesh): 5 s on 4 vCPUs (AMD EPYC).", "Our DFT code, HSE06 single point (8 atoms, 96 k-points): 4.3 min on 16 vCPUs (AMD EPYC).", "Our DFT code, r²SCAN single point with band energies (8 atoms, 108 k-points, bands at 4 k-points): 11 s on 4 vCPUs (AMD EPYC).", "Our DFT code, r²SCAN DFPT Γ-point phonons, permittivity and Born charges with their ground state (8 atoms, 96 k-points, further k-points of its own for the field's response): 96 s on 4 vCPUs (Intel Xeon Platinum 8488C).", "pydefect, finite-size charge corrections, 8 runs: 2 to 3 s each on 4 vCPUs (AMD EPYC), summing to 18 s.", "Its runs, timed or not, include those on the perfect crystal, and the semilocal search for the defect's structures."]}}